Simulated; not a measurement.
{"film": "phosphosilicate glass with one P to eight Si", "guest": "Pt", "method": "Plane-wave PAW DFT in our DFT code, at Γ, in fixed periodic cells with one added atom of the guest. Many starts were proposed by a learned potential, and r²SCAN found every structure here, with a cutoff of 330 eV, coarse grids and a held total spin. Energies are single points at those structures, with a free spin and the program's search for lower electronic states, in r²SCAN, r²SCAN+rVV10 and PBEsol at 570 eV, and in HSE06 and DD-PBE0 at 510 eV. (The cutoffs are smooth, and the program's warnings quote their upper ends, 10% higher.) Another method may prefer another site, spin or path than r²SCAN's. DD-PBE0 is PBE0 with 1/ε∞ of exact exchange, here 0.46. A full shell with a wide gap was tested for a magnetic state only in r²SCAN. There is no spin–orbit coupling, and no thermal or zero-point term. A cell's highest filled and lowest empty Kohn–Sham levels are given where they lie at the guest, shifted for its images, which can put them outside the gap.", "cells": "The film is modelled by 5 periodic cells, with no surface, which were chosen from 12 for a low energy and a wide gap. Each was built from chosen groups, with no dangling bond, by Wooten, Winer and Weaire's bond switching on our own rough springs, at a chosen 2.2 g/cm³, so its chemistry is assumed, and a deposited film has more defects. The learned potential PET-MAD-S 1.6 then relaxed each, with or without a brief anneal, and kept whichever of 50 or more local disturbances lowered it, and r²SCAN+rVV10 relaxed it to zero stress. This record uses 3 of them.", "check_against_measurements": "We found no measured energy of solution or charge level to check these against. Ten ions' bonds in silica, two silicate glasses and As₂Se₃ were a mean of 3.7% from those in X-ray absorption, and mostly too long, which missed our mark of 3%. The measured ions have compensating charges nearby, which these lack, and six are in a glass of another composition.", "known_errors": "Cells scatter by a median 0.14 eV, and in 10 trials another seed's first search moved the stablest energy by a mean of 0.15 eV (each about 6% of a typical one), and at worst by 0.65 eV. In cells four times as large, 9 energies at charge +1 moved by a mean of 0.02 eV (about 1%), 16 at +2 by 0.10 eV (2%), and 10 at higher charges by 0.25 eV (5%), and at worst by 0.53 eV. About a tenth of charged sites have a potential that is centred away from the guest, and can be further off. VASP's r²SCAN, at the same structures, differed from 21 energies of solution by a mean of 0.04 eV (1.5%). A search twice as hard found a site over 0.1 eV lower for 16 of 81 charges, and ended that much higher for 3. Real films have rarer and deeper sites, and other defects, than a few small cells do, and their density may differ.", "film_alone": {"atoms_in_a_cell": {"Si": 32, "P": 4, "O": 74}, "density_g_per_cm3": 2.31, "r²SCAN_permittivity_at_Γ_as_a_median_of_three_cells": {"static": 4.0, "optical": 2.19}, "gap_at_Γ_eV": {"r²SCAN": 6.0, "r²SCAN+rVV10": 5.88, "PBEsol": 5.3, "HSE06": 7.1, "DD-PBE0": 10.04}}, "definitions": "An energy of solution is that of moving one atom from its own crystal (fcc Pt, relaxed in each semilocal method on a dense mesh), or from the vacuum, to the lowest site found in a cell. Any electrons go to or from the middle of that method's gap. A real contact sets another Fermi level, and each eV higher adds the charge × 1 eV, so a negative energy needn't mean that the metal dissolves. A charge is the whole cell's, and needn't be the guest's oxidation state. Its images are corrected by Kumagai and Oba's scheme. Charges from −1 to +3 were tried. A learned potential relaxed over 100 starts in a cell, in its voids and its bonds, and at each charge r²SCAN relaxed the lowest few and some others. In cell 1 r²SCAN also started from low sites found there for Pd and Ni. In cell 2 r²SCAN also started from low sites found there for Ni. In cell 3 r²SCAN also started from low sites found there for Ni. The guest replaces no atom, so a slow reaction with the film could end lower. A charge has values only if r²SCAN leaves no loose electron, hole or spin in the film in at least half of the cells, though the film's own bonds may take up or give a pair of electrons. A level under 0 or over the gap lies in a band. Two of the film's atoms count as bonded up to 0.33 Å over their covalent radii's sum, unless both are Si, Ge, B or P and they share two or more N, O or C neighbours. A bond is listed as broken or made only if their distance also changes by over 0.5 Å, and a metal's contacts with metals, Si or Ge aren't listed.", "stablest_charge_at_mid-gap": {"r²SCAN": "0", "r²SCAN+rVV10": "0", "PBEsol": "0", "HSE06": "0", "DD-PBE0": "0"}, "its_mean_energy_of_solution_eV": {"from_its_crystal": {"r²SCAN": 2.85, "r²SCAN+rVV10": 2.89, "PBEsol": 3.03}, "from_the_free_atom": {"r²SCAN": -2.82, "r²SCAN+rVV10": -3.22, "PBEsol": -3.38, "HSE06": -2.16, "DD-PBE0": -1.88}}, "references'_moments_μB": {"the_free_atom": 2.0}, "mean_charge_levels_over_the_valence_edge_eV": {"r²SCAN": {"+3/+2": -1.44, "+2/+1": 1.04, "+1/0": 1.8, "0/−1": 4.13}, "r²SCAN+rVV10": {"+3/+2": -1.44, "+2/+1": 1.08, "+1/0": 1.8, "0/−1": 4.12}, "PBEsol": {"+3/+2": -1.47, "+2/+1": 1.14, "+1/0": 1.24, "0/−1": 3.96}, "HSE06": {"+3/+2": -1.07, "+2/+1": 1.85, "+1/0": 2.77, "0/−1": 5.2}, "DD-PBE0": {"+3/+2": 0.26, "+2/+1": 3.49, "+1/0": 4.86, "0/−1": 7.08}}, "methods_agree_on": {"the_stablest_charge": true, "the_sign_from_its_crystal": true, "the_sign_from_the_free_atom": true}, "by_charge": {"−1": {"mean_from_its_crystal_eV": {"r²SCAN": 3.98, "r²SCAN+rVV10": 4.07, "PBEsol": 4.34}, "mean_from_the_free_atom_eV": {"r²SCAN": -1.69, "r²SCAN+rVV10": -2.04, "PBEsol": -2.07, "HSE06": -0.51, "DD-PBE0": 0.18}, "r²SCAN_lowest_sites": {"cell 1": {"from_its_crystal_eV": 3.67, "charge_correction_in_that_eV": 0.39, "film's_bonds_changed": {"broken": {"P–O": 1}}, "neighbours_Å": "P 2.16, O 2.16, O 2.46", "guest's_Bader_charge_e": 0.02, "cell's_moment_μB": 1.0, "guest's_Hirshfeld_moment_μB": 0.7, "highest_filled_level": {"over_the_film's_valence_edge_eV": 3.26, "share_on_the_guest": 0.59}, "lowest_empty_level": {"over_the_film's_valence_edge_eV": 4.93, "share_on_the_guest": 0.66}, "atoms_within_3.6_Å_of_the_guest_xyz": "P 1.41 -1.25 -1.05; O -1.74 0.37 -1.22; O -1.01 1.80 1.33; O 2.70 -1.51 -0.01; P -1.99 -0.62 -2.33; O 0.94 -2.79 -1.18; O 2.03 -0.81 -2.31; Si -0.50 3.13 0.51; O 1.10 2.99 0.41; O -1.98 -2.04 -1.65; O -0.68 -0.62 -3.26; Si -1.33 1.50 2.92; P 2.64 -1.90 1.49"}, "cell 2": {"from_its_crystal_eV": 4.34, "charge_correction_in_that_eV": 0.39, "film's_bonds_changed": {"broken": {"P–O": 1}}, "neighbours_Å": "O 2.06, P 2.12, O 2.29", "guest's_Bader_charge_e": -0.04, "cell's_moment_μB": 1.0, "guest's_Hirshfeld_moment_μB": 0.57, "highest_filled_level": {"over_the_film's_valence_edge_eV": 3.74, "share_on_the_guest": 0.48}, "lowest_empty_level": {"over_the_film's_valence_edge_eV": 5.3, "share_on_the_guest": 0.54}, "atoms_within_3.6_Å_of_the_guest_xyz": "O -0.12 1.51 1.39; P -1.44 0.33 -1.51; O 1.26 -1.16 1.52; Si 0.91 -2.56 0.67; O -2.88 0.48 -0.78; O -1.51 -0.66 -2.62; O -1.42 1.84 -2.17; O 1.81 -2.55 -0.69; O -0.57 -3.17 0.31; Si -0.64 2.98 1.21; O 0.99 1.40 -3.05; Si 2.15 -0.56 2.76"}, "cell 3": {"from_its_crystal_eV": 3.93, "charge_correction_in_that_eV": 0.35, "film's_bonds_changed": {"broken": {"P–O": 1}, "made": {"Si–O": 1}}, "neighbours_Å": "P 2.12, O 2.15, O 2.30", "guest's_Bader_charge_e": 0.04, "cell's_moment_μB": 1.0, "guest's_Hirshfeld_moment_μB": 0.68, "highest_filled_level": {"over_the_film's_valence_edge_eV": 3.41, "share_on_the_guest": 0.58}, "lowest_empty_level": {"over_the_film's_valence_edge_eV": 5.13, "share_on_the_guest": 0.64}, "atoms_within_3.6_Å_of_the_guest_xyz": "P 0.07 -1.99 0.73; O 1.82 -0.16 -1.15; O -0.69 1.98 -0.93; O -0.89 -2.85 -0.24; O -2.27 0.21 -2.11; Si 2.70 1.14 -1.10; O 1.43 -2.76 0.43; Si -1.47 1.57 -2.34; O -0.27 -2.32 2.18; Si 0.55 3.08 -0.81; O 1.87 2.49 -1.49; O -0.01 -2.37 -2.67; O -3.56 -0.37 0.15"}}}, "0": {"mean_from_its_crystal_eV": {"r²SCAN": 2.85, "r²SCAN+rVV10": 2.89, "PBEsol": 3.03}, "mean_from_the_free_atom_eV": {"r²SCAN": -2.82, "r²SCAN+rVV10": -3.22, "PBEsol": -3.38, "HSE06": -2.16, "DD-PBE0": -1.88}, "r²SCAN_lowest_sites": {"cell 1": {"from_its_crystal_eV": 2.93, "film's_bonds_changed": "none", "neighbours_Å": "O 1.98, O 2.02, Si 2.23", "guest's_Bader_charge_e": -0.17, "cell's_moment_μB": 0, "highest_filled_level": {"over_the_film's_valence_edge_eV": 1.74, "share_on_the_guest": 0.75}, "lowest_empty_level": {"over_the_film's_valence_edge_eV": 5.67, "share_on_the_guest": 0.33}, "atoms_within_3.6_Å_of_the_guest_xyz": "O 0.72 -0.52 1.77; O -0.86 0.43 -1.77; Si -2.16 0.03 -0.55; O -2.83 -0.57 0.93; P -0.06 -1.11 2.89; Si -0.27 1.63 -2.69; O -2.73 -1.23 -1.47; O 1.31 -2.95 -0.90; O -3.06 1.36 -0.80; O -1.49 -0.57 3.10; O 1.65 -1.25 -2.85; O -0.75 -2.36 -2.51; O 1.28 1.36 -3.04"}, "cell 2": {"from_its_crystal_eV": 3.1, "film's_bonds_changed": "none", "neighbours_Å": "O 2.02, O 2.06, Si 2.27", "guest's_Bader_charge_e": -0.18, "cell's_moment_μB": 0, "highest_filled_level": {"over_the_film's_valence_edge_eV": 1.94, "share_on_the_guest": 0.79}, "lowest_empty_level": {"over_the_film's_valence_edge_eV": 5.55, "share_on_the_guest": 0.36}, "atoms_within_3.6_Å_of_the_guest_xyz": "O 0.48 -0.30 1.94; O -0.25 0.38 -2.01; Si 0.42 -1.36 -1.76; Si 0.52 1.79 -2.26; O 1.90 1.83 -1.41; O 0.94 -2.75 -0.95; P 0.36 -1.61 2.65; O 0.60 -2.84 1.75; O 1.69 -1.08 -2.79; O -0.74 -2.04 -2.68; O 3.40 -0.28 -0.51"}, "cell 3": {"from_its_crystal_eV": 2.51, "film's_bonds_changed": {"broken": {"Si–O": 1}}, "neighbours_Å": "O 1.97, O 2.05, Si 2.19", "guest's_Bader_charge_e": -0.12, "cell's_moment_μB": 0, "highest_filled_level": {"over_the_film's_valence_edge_eV": 1.89, "share_on_the_guest": 0.66}, "lowest_empty_level": {"over_the_film's_valence_edge_eV": 5.59, "share_on_the_guest": 0.38}, "atoms_within_3.6_Å_of_the_guest_xyz": "O 1.05 1.65 0.24; O -1.18 -1.65 -0.26; Si 0.75 -0.59 -1.98; O -1.16 1.15 2.15; P 2.57 1.66 0.38; O 1.61 -1.96 -1.79; O 3.10 0.23 -0.11; O -0.53 -0.93 -2.95; O -2.29 0.90 -2.04; O -2.09 2.53 0.02; O 1.62 0.47 -2.86; Si -2.43 1.93 1.48; P -1.68 -3.03 -0.42"}}}, "+1": {"mean_from_its_crystal_eV": {"r²SCAN": 4.04, "r²SCAN+rVV10": 4.03, "PBEsol": 4.44}, "mean_from_the_free_atom_eV": {"r²SCAN": -1.62, "r²SCAN+rVV10": -2.08, "PBEsol": -1.97, "HSE06": -1.38, "DD-PBE0": -1.72}, "r²SCAN_lowest_sites": {"cell 1": {"from_its_crystal_eV": 4.01, "charge_correction_in_that_eV": 0.4, "film's_bonds_changed": "none", "neighbours_Å": "O 2.07, O 2.09, O 2.46, O 2.50", "guest's_Bader_charge_e": 0.53, "cell's_moment_μB": 1.0, "guest's_Hirshfeld_moment_μB": 0.78, "highest_filled_level": {"over_the_film's_valence_edge_eV": 0.71, "share_on_the_guest": 0.69}, "lowest_empty_level": {"over_the_film's_valence_edge_eV": 2.37, "share_on_the_guest": 0.72}, "atoms_within_3.6_Å_of_the_guest_xyz": "O -1.28 -1.17 -1.13; O 1.15 1.25 1.22; O 1.83 -0.86 -1.41; O -1.73 1.75 0.48; P 0.57 0.93 2.56; P -1.49 -0.30 -2.34; O 0.52 -0.57 2.89; Si -1.67 2.32 -1.06; O -0.14 -0.05 -3.09; O -2.15 1.08 -2.02; O -0.20 2.75 -1.53; O -0.19 -2.76 1.60; O -0.86 1.53 2.81; Si 1.46 -0.45 -2.95; Si 2.92 -1.76 -0.58; Si -0.52 -1.85 2.88; P -2.17 1.98 1.98; O 2.13 -2.88 0.27"}, "cell 2": {"from_its_crystal_eV": 4.09, "charge_correction_in_that_eV": 0.36, "film's_bonds_changed": "none", "neighbours_Å": "O 2.02, O 2.14, O 2.39", "guest's_Bader_charge_e": 0.57, "cell's_moment_μB": 1.0, "guest's_Hirshfeld_moment_μB": 0.85, "highest_filled_level": {"over_the_film's_valence_edge_eV": 0.83, "share_on_the_guest": 0.89}, "lowest_empty_level": {"over_the_film's_valence_edge_eV": 2.35, "share_on_the_guest": 0.8}, "atoms_within_3.6_Å_of_the_guest_xyz": "O 0.52 -1.84 -0.64; O -0.38 2.00 0.66; O 1.94 1.16 0.78; Si 1.18 2.58 0.63; P 0.56 -3.11 0.15; O 2.20 -0.90 2.38; Si 3.02 0.17 1.48; Si -1.78 2.61 1.34; O -2.77 1.41 1.66; O -3.36 0.06 -1.17; O -0.79 -3.36 0.87"}, "cell 3": {"from_its_crystal_eV": 4.03, "charge_correction_in_that_eV": 0.37, "film's_bonds_changed": "none", "neighbours_Å": "O 2.02, O 2.11, O 2.35", "guest's_Bader_charge_e": 0.59, "cell's_moment_μB": 1.0, "guest's_Hirshfeld_moment_μB": 0.84, "highest_filled_level": {"over_the_film's_valence_edge_eV": 0.93, "share_on_the_guest": 0.87}, "lowest_empty_level": {"over_the_film's_valence_edge_eV": 2.5, "share_on_the_guest": 0.78}, "atoms_within_3.6_Å_of_the_guest_xyz": "O -1.21 -0.38 1.58; O 1.20 0.54 -1.66; O -0.54 2.28 0.12; O -0.75 -0.93 -2.74; Si 0.32 0.25 -3.07; O 1.59 2.11 1.67; Si 2.84 0.47 -1.30; Si 0.77 3.10 0.66; P -1.29 -1.42 2.64; O 3.24 1.13 0.15; Si -2.05 2.93 0.19; O 3.21 -1.08 -1.22; O -1.74 -3.15 -0.10"}}}, "+2": {"mean_from_its_crystal_eV": {"r²SCAN": 6.0, "r²SCAN+rVV10": 5.89, "PBEsol": 5.95}, "mean_from_the_free_atom_eV": {"r²SCAN": 0.33, "r²SCAN+rVV10": -0.21, "PBEsol": -0.46, "HSE06": 0.33, "DD-PBE0": -0.2}, "r²SCAN_lowest_sites": {"cell 1": {"from_its_crystal_eV": 6.18, "charge_correction_in_that_eV": 1.56, "film's_bonds_changed": "none", "neighbours_Å": "O 2.01, O 2.06, O 2.10, O 2.12", "guest's_Bader_charge_e": 0.97, "cell's_moment_μB": 0, "highest_filled_level": {"over_the_film's_valence_edge_eV": -1.69, "share_on_the_guest": 0.74}, "lowest_empty_level": {"over_the_film's_valence_edge_eV": 0.9, "share_on_the_guest": 0.59}, "atoms_within_3.6_Å_of_the_guest_xyz": "O -1.28 -1.16 -1.04; O 1.14 1.09 1.33; O -1.55 1.32 0.49; O 1.55 -0.92 -1.11; P -1.57 -0.40 -2.32; P 0.58 0.73 2.68; Si -1.71 2.17 -1.00; O -0.25 2.62 -1.46; O 0.45 -0.78 2.88; O -0.22 -0.17 -3.06; Si 1.37 -0.53 -2.75; O -2.22 0.98 -2.02; O -0.87 1.33 2.91; Si 2.74 -1.89 -0.35; P -2.12 1.74 2.00; O -0.37 -2.96 1.73"}, "cell 2": {"from_its_crystal_eV": 6.12, "charge_correction_in_that_eV": 1.45, "film's_bonds_changed": {"broken": {"Si–O": 1}, "made": {"Si–O": 2}}, "neighbours_Å": "O 2.00, O 2.01, O 2.01, O 2.22", "guest's_Bader_charge_e": 0.96, "cell's_moment_μB": 0, "highest_filled_level": {"over_the_film's_valence_edge_eV": -0.89, "share_on_the_guest": 0.67}, "lowest_empty_level": {"over_the_film's_valence_edge_eV": 1.84, "share_on_the_guest": 0.58}, "atoms_within_3.6_Å_of_the_guest_xyz": "O -1.78 -0.87 -0.26; O 1.43 1.14 0.83; O -0.43 0.20 1.95; O 0.74 -0.25 -2.07; Si 0.41 1.74 2.22; P -2.01 -2.09 0.60; O -0.92 -2.28 1.72; Si -0.11 -1.26 2.74; O -0.52 2.71 1.34; O 1.46 2.22 -1.58; Si 2.31 2.07 -0.22; O 0.38 -2.77 -1.45; Si 1.45 -1.80 -2.15; Si 0.89 1.29 -2.76; O 1.50 -1.19 2.87; O 2.81 -1.69 -1.28"}, "cell 3": {"from_its_crystal_eV": 5.7, "charge_correction_in_that_eV": 1.46, "film's_bonds_changed": {"broken": {"Si–O": 1}, "made": {"Si–O": 1}}, "neighbours_Å": "O 1.99, O 2.00, O 2.09, O 2.56", "guest's_Bader_charge_e": 1.05, "cell's_moment_μB": 0, "highest_filled_level": {"over_the_film's_valence_edge_eV": -0.74, "share_on_the_guest": 0.8}, "lowest_empty_level": {"over_the_film's_valence_edge_eV": 0.9, "share_on_the_guest": 0.63}, "atoms_within_3.6_Å_of_the_guest_xyz": "O 1.36 0.14 1.44; O -1.25 -0.25 1.54; O 1.18 0.75 -1.55; O -0.87 -0.45 -2.36; O -0.64 2.71 0.02; Si 0.26 0.60 -2.96; P 2.30 1.34 1.49; Si 2.85 0.72 -1.31; P -1.28 -1.19 2.72; O 0.96 -3.15 -0.05; O -1.76 -2.83 0.02; O 3.10 1.43 0.17; O 1.53 2.66 1.62; O 0.08 -1.88 2.95; O 3.26 -0.80 -1.19"}}}, "+3": {"mean_from_its_crystal_eV": {"r²SCAN": 10.43, "r²SCAN+rVV10": 10.27, "PBEsol": 10.08}, "mean_from_the_free_atom_eV": {"r²SCAN": 4.77, "r²SCAN+rVV10": 4.16, "PBEsol": 3.66, "HSE06": 4.95, "DD-PBE0": 4.56}, "r²SCAN_lowest_sites": {"cell 1": {"from_its_crystal_eV": 10.99, "charge_correction_in_that_eV": 3.15, "film's_bonds_changed": "none", "neighbours_Å": "O 1.97, O 2.03, O 2.08, O 2.09", "guest's_Bader_charge_e": 1.15, "cell's_moment_μB": 1.0, "guest's_Hirshfeld_moment_μB": 0.28, "lowest_empty_level": {"over_the_film's_valence_edge_eV": -2.68, "share_on_the_guest": 0.3}, "atoms_within_3.6_Å_of_the_guest_xyz": "O -1.27 -1.11 -1.01; O 1.09 1.08 1.33; O 1.53 -0.89 -1.09; O -1.54 1.32 0.49; P -1.59 -0.38 -2.33; P 0.55 0.72 2.71; Si -1.73 2.19 -1.00; O -0.26 2.61 -1.47; O 0.42 -0.79 2.88; O -0.23 -0.17 -3.05; Si 1.37 -0.52 -2.76; O -2.25 0.99 -2.01; O -0.88 1.33 2.91; Si 2.73 -1.89 -0.33; P -2.13 1.73 2.00; O -0.40 -2.97 1.74; O 1.91 -3.00 0.46"}, "cell 2": {"from_its_crystal_eV": 10.4, "charge_correction_in_that_eV": 3.29, "film's_bonds_changed": {"broken": {"Si–O": 2}, "made": {"Si–O": 2}}, "neighbours_Å": "O 1.85, O 1.98, O 2.08, O 2.15", "guest's_Bader_charge_e": 1.28, "cell's_moment_μB": 1.0, "guest's_Hirshfeld_moment_μB": 0.48, "lowest_empty_level": {"over_the_film's_valence_edge_eV": -1.58, "share_on_the_guest": 0.46}, "atoms_within_3.6_Å_of_the_guest_xyz": "O 1.58 0.85 0.48; O -1.84 -0.70 -0.14; O -0.41 0.24 2.03; O 0.65 -0.23 -2.04; O -0.77 2.61 1.22; P -2.15 -1.95 0.69; O -1.06 -2.18 1.80; O 0.31 -2.69 -1.34; Si -0.09 1.84 2.44; Si -0.18 -1.25 2.84; Si 1.40 -1.80 -2.13; Si 2.33 2.06 -0.38; Si 0.79 1.30 -2.81; O 1.53 2.24 -1.74; O 2.75 -1.62 -1.27; O 1.42 -1.28 2.93"}, "cell 3": {"from_its_crystal_eV": 9.92, "charge_correction_in_that_eV": 3.35, "film's_bonds_changed": {"broken": {"Si–O": 2}, "made": {"Si–O": 2}}, "neighbours_Å": "O 1.88, O 2.01, O 2.04, O 2.21", "guest's_Bader_charge_e": 1.34, "cell's_moment_μB": 1.0, "guest's_Hirshfeld_moment_μB": 0.54, "lowest_empty_level": {"over_the_film's_valence_edge_eV": -1.74, "share_on_the_guest": 0.52}, "atoms_within_3.6_Å_of_the_guest_xyz": "O -0.58 1.76 0.33; O 0.67 -1.84 -0.45; O 1.84 0.81 0.35; O -2.11 -0.65 -0.16; Si -1.27 1.86 1.85; O -0.96 0.93 -2.61; O -0.15 1.22 2.76; O 0.94 -0.90 -2.91; Si -0.57 -0.53 -3.17; Si -2.33 -1.98 -1.16; P 0.07 -3.23 -0.68; P 3.19 0.78 -0.35; O -2.58 0.91 1.88; Si -3.26 0.44 0.51; O -1.60 -1.61 -2.54; O -1.47 -3.16 -0.40; O 3.02 0.26 -1.78"}}}}, "doubts": ["Some of these results are doubtful; see the notes after them."], "notes_on_the_results": {"doubts": ["At charge +3 in cell 1, the program questions the state or energy in HSE06 and DD-PBE0 (changed_orbitals).", "At charge +3 in cell 1, the program questions the state or energy in HSE06 (gap_may_close).", "At charge +3 in cell 1, the charge may only just stay at the guest, as it didn't in the search's first look, which can have been at another site.", "At charge +3, the cells' sites rank quite differently in HSE06 and DD-PBE0 than in r²SCAN, so the mean there is probably too high, and its levels unsure."]}, "run_times": ["the guest's starting places, by geometry alone, 3 runs: 8 s each on 4 vCPUs (AMD EPYC 9755).", "relaxations with a learned potential, and not DFT, 30 runs (111 atoms): 6 to 28 s each on one shared H100.", "relaxations at each charge, in r²SCAN at the searches' cutoff, in our DFT code, 3 runs (111 atoms): 161 to 225 s each on one H100.", "relaxations at each charge, in r²SCAN at the searches' cutoff, in our DFT code, 16 runs (111 atoms): 112 to 1,828 s each on 4 vCPUs (AMD EPYC 9755).", "relaxations of the film with the guest taken out, in r²SCAN at the searches' cutoff, in our DFT code, 6 runs (110 atoms): 300 to 750 s each on 4 vCPUs (AMD EPYC 9755).", "single points in r²SCAN, then r²SCAN+rVV10, then PBEsol, with the search for lower states, in our DFT code, 18 runs (110 to 111 atoms): 50 to 494 s each on 8 vCPUs (AMD EPYC, AMD EPYC 9755, AMD EPYC 9845).", "single points in HSE06, then DD-PBE0, with the search for lower states, in our DFT code, 3 runs (110 atoms): 14 to 17 s each on one H200.", "single points in HSE06, then DD-PBE0, with the search for lower states, in our DFT code, 15 runs (111 atoms): 28 to 68 s each on one H100.", "single points in r²SCAN, with the search for lower states, in our DFT code, 3 runs (110 atoms): 57 to 143 s each on 8 vCPUs (AMD EPYC 9755).", "the free atom in r²SCAN, in our DFT code (1 atoms): 597 s on 8 vCPUs (Intel Xeon).", "the free atom in r²SCAN+rVV10, in our DFT code (1 atoms): 1,055 s on 8 vCPUs (Intel Xeon).", "the free atom in PBEsol, in our DFT code (1 atoms): 42 s on 8 vCPUs (AMD EPYC).", "the free atom in HSE06, in our DFT code (1 atoms): 280 s on 8 vCPUs (Intel Xeon).", "the free atom in DD-PBE0, in our DFT code (1 atoms): 187 s on 8 vCPUs (AMD EPYC 9755).", "the guest's own crystal, relaxed in r²SCAN, in our DFT code (1 atoms): 18 s on 8 vCPUs (Intel Xeon).", "the guest's own crystal, relaxed in r²SCAN+rVV10, in our DFT code (1 atoms): 19 s on 8 vCPUs (Intel Xeon).", "the guest's own crystal, relaxed in PBEsol, in our DFT code (1 atoms): 13 s on 8 vCPUs (Intel Xeon)."]}